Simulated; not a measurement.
{"material": "amorphous La₂Hf₂O₇", "defect": "interstitial F", "method": "These results are calculated by density functional theory, in the hybrid HSE06 unless a key names another functional. The film is modelled by 6 periodic cells, with no surface, which were chosen from 8 for a low energy and a wide gap. First the learned potential PET-MAD-S 1.6 quenched them from the melt at about 80 K/ps, with springs to keep hot anions from pairing. r²SCAN then aged each by keeping whichever of over 100 local disturbances lowered it, and r²SCAN+rVV10 relaxed it to zero stress. Plain r²SCAN then relaxed its atoms once more. Each site is a random hollow of a cell. The film only relaxes about the defect, and isn't melted or annealed with it, so an impurity that was there during growth may be bonded otherwise. The search can move the defect by a bond or more, and to another place at each charge. Our plane-wave PAW DFT code relaxed each charge at fixed volume and spin, first in r²SCAN (500 eV) from distorted starts and from the neighbouring charges' structures, and then in HSE06 (450 eV) from the best of those, at Γ. Spin–orbit coupling and zero-point motion are left out. Charged cells have Kumagai and Oba's correction, and vertical levels that of Gake et al., both in our own code, with the film's dielectric constants from perturbation theory in r²SCAN, at Γ in one to three of its cells.", "known_error": "In our tests, mostly on vacancies, H and main-group guests in oxides and nitrides, a site's thermodynamic level in HSE06 moved by 0.05 eV in VASP at the same structures (root mean square), by 0.2 in a cell four times as large, and by 0.2 with 60% more starts, which moved a mean of six sites by 0.1. Most hardly moved, and a few by 1 eV or more. Those starts moved HSE06's vertical levels by 0.4 eV, and formation energies in both HSE06 and r²SCAN by 0.2, apart from two sites in Si₃N₄. Where we compared them, HSE06's gaps of such cells lay from about 1.5 eV under measured ones (SiO₂ and AlN) to about 1 over (Nb₂O₅), so whether a level near an edge is in a real film's gap isn't settled.", "check_against_measurements": "In HSE06, eleven vertical levels in amorphous oxides were 0.9 eV from measured absorption, photoemission and detrapping energies (root mean square), which misses our bar of 0.6, though an absorption also has the attraction that these leave out. The error in a change was 1.2 eV, against 2.1 for predicting none. HSE06's thermodynamic levels in two silicate glasses failed against redox potentials in melts: under 80% of pairs were in order, and changes were worse than predicting none. A melt compensates each charge and these cells don't, and the errors follow the defect's charge, by about 1 eV for each unit.", "definitions": "A level is the Fermi level at which two relaxed charges are equal in energy, whatever barrier lies between them. A vertical level keeps the atoms of its first charge, and has no attraction between electron and hole. Each method's edges are its own highest filled and lowest empty levels of the same cell with nothing added. They can be tail states, and they and the film's own traps can lie on the miscoordinated atoms that a fast quench leaves. U is the level at which a charge gains an electron less that at which it loses one. It is given only at sites where every carrier is on or beside the defect, so its mean needn't be the difference of the mean levels. A carrier counts as spread if under about half of it lies in a sphere of 15 atoms' volume. So small a cell can't hold a shallow, hydrogen-like state. A state with no unpaired electron is spin-restricted. Each method has its own state of each charge, which is the lowest that it found, except that one with a spread carrier has to be 0.7 eV lower to count, and one with a carrier trapped elsewhere 0.5 eV. Charges that weren't tried can be lower, as the film itself can trap further carriers. A bond is any contact within 0.45 Å of the covalent radii's sum that no third atom bridges at over 80°. Formation energies have the Fermi level at the method's own valence edge, and exchange atoms with F₂ molecules. They leave out what the glass itself gained, where undoing the defect shows a gain. An atom's spin or share is that in its Voronoi cell.", "charges_tried": ["0", "−1"], "site": "3 of 6", "place_angstrom": [0.91, 5.01, 4.45], "the_host_cells_atoms_by_number_of_bonds_in_r2scan": {"Hf": {"5": 3, "6": 16, "7": 1}, "La": {"5": 1, "6": 3, "7": 7, "8": 8, "9": 1}, "O": {"3": 20, "4": 47, "5": 3}}, "structure_before_relaxing_made_from_the_r2scan_host": {"lattice_angstrom": [[11.878, 0.213, 0.035], [0.215, 11.761, 0.107], [0.031, 0.102, 11.601]], "positions_angstrom": {"Hf1": [8.32, 0.22, 1.72], "Hf2": [8.9, 5.42, 9.93], "Hf3": [9.6, 3.2, 1.26], "Hf4": [8.86, 8.99, 3.37], "Hf5": [3.09, 10.81, 6.84], "Hf6": [11.25, 7.83, 5.2], "Hf7": [8.63, 0.11, 5.78], "Hf8": [8.34, 3.37, 7.38], "Hf9": [8.2, 1.29, 10.08], "Hf10": [3.01, 11.13, 1.53], "Hf11": [10.87, 5.51, 7.36], "Hf12": [6.69, 7.65, 9.82], "Hf13": [4.72, 1.98, 1.8], "Hf14": [6.96, 2.97, 3.93], "Hf15": [0.87, 2.73, 1.65], "Hf16": [2.46, 3.64, 7.59], "Hf17": [12.36, 8.85, 8.2], "Hf18": [5.81, 8.55, 2.03], "Hf19": [3.46, 4.99, 1.31], "Hf20": [4.3, 4.86, 4.51], "La21": [11.92, 11.23, 11.11], "La22": [5.7, 1.19, 7.35], "La23": [5.98, 11.13, 4.28], "La24": [7.05, 5.65, 1.49], "La25": [11.6, 6.52, 1.8], "La26": [3.09, 8.28, 11.35], "La27": [5.18, 4.05, 9.68], "La28": [0.02, 12.08, 7.2], "La29": [9.1, 9.24, 11.42], "La30": [11.3, 2.83, 9.51], "La31": [7.27, 6.34, 5.54], "La32": [2.79, 1.07, 9.82], "La33": [2.66, 8.25, 4.17], "La34": [1.42, 5.57, 10.1], "La35": [-1.32, 3.19, 4.52], "La36": [8.71, 8.99, 7.62], "La37": [4.11, 7.35, 7.68], "La38": [5.72, 10.82, 10.55], "La39": [2.62, 1.7, 4.64], "La40": [11.44, -0.19, 3.33], "O41": [7.03, 1.4, 5.2], "O42": [1.76, 3.27, 9.64], "O43": [10.84, 7.6, 7.4], "O44": [2.39, 10.52, -0.37], "O45": [8.33, 1.93, 0.34], "O46": [7.36, 10.03, 2.22], "O47": [9.73, 1.57, 2.54], "O48": [10.02, 0.65, 9.77], "O49": [0.94, 5.0, 7.61], "O50": [10.21, 10.87, 1.39], "O51": [0.65, 0.71, 9.46], "O52": [1.02, 7.27, 0.22], "O53": [3.57, 5.73, 11.05], "O54": [6.6, 7.38, 7.77], "O55": [8.24, 3.83, 5.38], "O56": [6.61, 1.35, 2.47], "O57": [8.28, 1.33, 7.6], "O58": [9.63, 7.95, 1.83], "O59": [4.84, 8.41, 9.79], "O60": [9.13, 5.0, 0.32], "O61": [3.68, 9.11, 6.22], "O62": [1.93, 9.9, 2.62], "O63": [4.82, 9.22, 3.61], "O64": [3.64, 5.18, 8.39], "O65": [3.09, 3.83, 5.69], "O66": [1.45, 10.37, 8.0], "O67": [6.83, 5.65, 10.36], "O68": [10.8, 9.4, 4.0], "O69": [7.43, 9.58, 9.54], "O70": [8.7, 3.3, 9.53], "O71": [5.19, 3.88, 1.0], "O72": [4.59, 9.8, 0.91], "O73": [10.36, 1.11, 5.24], "O74": [10.9, 5.29, 9.55], "O75": [10.77, 5.75, 5.37], "O76": [11.31, 2.68, 0.22], "O77": [8.23, 3.85, 2.61], "O78": [10.13, 10.65, 6.89], "O79": [1.21, 0.68, 1.27], "O80": [7.32, 10.61, 6.35], "O81": [3.87, 0.41, 2.86], "O82": [4.89, 2.86, 3.86], "O83": [4.78, 6.4, 5.62], "O84": [0.61, 7.05, 3.71], "O85": [8.97, 8.03, 5.23], "O86": [11.13, 9.45, 9.7], "O87": [3.12, 5.68, 3.22], "O88": [3.99, 2.48, 8.36], "O89": [1.44, 4.62, 0.89], "O90": [6.41, 3.6, 7.66], "O91": [7.94, 11.42, 11.49], "O92": [1.64, 11.42, 5.45], "O93": [8.78, 5.41, 7.77], "O94": [8.81, 7.41, 9.81], "O95": [6.26, 4.95, 3.9], "O96": [1.96, 7.69, 9.03], "O97": [2.93, 2.95, 2.04], "O98": [4.73, 6.87, 1.54], "O99": [4.23, 11.32, 8.5], "O100": [11.12, 4.16, 2.37], "O101": [0.59, 2.06, 3.55], "O102": [10.52, 3.43, 7.15], "O103": [0.98, 8.34, 6.09], "O104": [6.22, 1.19, 9.64], "O105": [4.39, 12.73, 11.95], "O106": [6.98, 8.09, 11.87], "O107": [1.58, 1.91, 6.97], "O108": [7.24, 7.52, 3.21], "O109": [8.74, 11.14, 3.92], "O110": [4.19, 0.26, 5.72], "F111": [0.91, 5.01, 4.45]}}, "gap_in_hse06_ev": 5.34, "gap_in_r2scan_ev": 4.25, "levels": [{"charges": "0/−1", "above_valence_edge_in_hse06_ev": 1.08, "below_conduction_edge_in_hse06_ev": 4.26, "above_valence_edge_in_r2scan_ev": 0.49, "notes_on_hse06": ["Here the spin changes on the atoms beside the F, and hardly on the F itself."]}], "vertical_levels": [{"from_charge": "0", "to_charge": "−1", "above_valence_edge_in_hse06_ev": 2.88, "below_conduction_edge_in_hse06_ev": 2.46}], "states_in_hse06": [{"charge": "0", "unpaired_electrons": 1, "carriers": "on or beside the defect", "lowest_of_the_charges_tried_at_fermi_levels": "below 1.08 eV", "formation_energy_in_hse06_ev": -1.96, "formation_energy_in_r2scan_ev": -2.29, "bonds_of_the_added_F": "Hf at 2.37, La at 2.44, La at 2.55, La at 3.00 Å", "atoms_with_most_spin": [{"atom": "O107", "spin": 0.68, "from_the_added_atom_angstrom": 2.5, "bonds": "Hf at 2.22, Hf at 2.36, La at 2.61, La at 2.75, La at 2.92 Å"}, {"atom": "O88", "spin": 0.25, "from_the_added_atom_angstrom": 4.0, "bonds": "Hf at 2.13, La at 2.34, La at 2.38, La at 2.38 Å"}], "unpaired_electrons_tried_in_either_method": [1], "starts": {"HSE06": 1, "r²SCAN": 14}, "largest_force_ev_per_angstrom": 0.037, "relaxed_positions_of_atoms_that_moved_over_0.15_angstrom": {"Hf5": [3.13, 10.94, 6.98], "La33": [2.59, 8.44, 4.23], "La35": [-1.13, 3.13, 4.61], "O42": [1.64, 3.27, 9.53], "O62": [1.85, 10.15, 2.71], "O65": [3.31, 3.71, 5.75], "O79": [1.43, 0.83, 0.84], "O92": [1.66, 11.59, 5.63], "O101": [0.64, 1.84, 3.36], "O107": [2.42, 1.45, 7.33], "F111": [0.86, 2.82, 5.98]}}, {"charge": "−1", "unpaired_electrons": 0, "lowest_of_the_charges_tried_at_fermi_levels": "above 1.08 eV", "formation_energy_in_hse06_ev": -0.87, "formation_energy_in_r2scan_ev": -1.8, "correction_included_in_hse06_ev": 0.01, "bonds_of_the_added_F": "La at 2.38, Hf at 2.42, La at 2.49 Å", "unpaired_electrons_tried_in_either_method": [0], "starts": {"HSE06": 1, "r²SCAN": 8}, "largest_force_ev_per_angstrom": 0.049, "relaxed_positions_of_atoms_that_moved_over_0.15_angstrom": {"Hf5": [3.12, 11.01, 6.98], "Hf10": [3.03, 11.21, 1.37], "La22": [5.6, 1.4, 7.34], "La27": [5.12, 4.22, 9.68], "La30": [11.17, 2.81, 9.59], "La33": [2.4, 8.88, 4.31], "La35": [-1.14, 3.15, 4.55], "La40": [11.25, -0.18, 3.33], "O42": [1.6, 3.24, 9.53], "O47": [9.59, 1.64, 2.63], "O51": [0.52, 0.72, 9.38], "O55": [8.35, 3.73, 5.35], "O61": [3.62, 9.23, 6.33], "O62": [1.71, 10.27, 2.51], "O64": [3.5, 5.16, 8.33], "O65": [3.53, 3.53, 5.87], "O77": [8.1, 3.91, 2.52], "O79": [1.47, 0.9, 0.68], "O80": [7.41, 10.5, 6.24], "O84": [0.68, 7.18, 3.74], "O87": [3.13, 5.42, 3.26], "O88": [4.0, 2.59, 8.6], "O92": [1.7, 11.29, 5.37], "O101": [0.61, 1.8, 3.27], "O107": [2.11, 1.37, 7.21], "F111": [0.94, 3.1, 5.69]}}]}